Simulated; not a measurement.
{"formula": "La11Y5O24", "space_group": "C2", "property": "surface energy and band edges", "of": {"face": "(0 0 1)", "terminations": ["LaO2, with La2O at 0.17 Å beneath it as cut", "LaO2, with Y2O2 at 0.24 Å, LaO2 at 0.51 Å and LaO2 at 2.00 Å beneath it as cut"]}, "method": {"name": "r²SCAN on a slab, with HSE06 for the band edges that are marked so", "program": "dft", "known_error": "In our tests on ten faces, ionisation energies were on average 0.4 eV off in HSE06 and 0.8 in r²SCAN, and up to 1.1 and 1.7 too low (MgO), and seven faces' affinities 0.3 and 0.4 eV off on average, and up to 0.9 and 1.2; the surface energy is untested."}, "notes": ["The band edges are the crystal's own, and leave out the face's states in the gap, which either side may hold.", "The cut breaks 10.3 La–O (2.41 to 2.49 Å) and 3.4 Y–O (2.31 to 2.33 Å) bonds per nm², for the two new faces together.", "The slab's two sides differ, so its energy and stress are their means, and any pair of numbers is in the order of the terminations.", "The slab is bare and stoichiometric. A learned potential (PET-OMat) chose its cut and starting positions, from which r²SCAN relaxed it, with its middle held. A reconstruction may have been missed.", "The remaining notes are on the crystal's structure and ground state.", "The gap in r²SCAN is typically 20 to 30% too narrow, by our tests."], "caution": "Some of these results are doubtful; see the notes after them.", "structure": {"cell": {"a": 15.718, "b": 11.13, "c": 11.132, "beta": 134.73}, "sites": [["La", "2a", 0, 0, 0], ["La", "2a", 0, 0.4984, 0], ["La", "2b", 0, 0.937, 0.5], ["La", "4c", 0.2164, 0.4661, 0.4687], ["La", "4c", 0.22, 0.9683, 0.9707], ["La", "4c", 0.2474, 0.7151, 0.7157], ["La", "4c", 0.2494, 0.2198, 0.779], ["Y", "2b", 0, 0.4321, 0.5], ["Y", "4c", 0.0005, 0.2191, 0.7487], ["Y", "4c", 0.0018, 0.7154, 0.7498], ["O", "4c", 0.0895, 0.5838, 0.4798], ["O", "4c", 0.0953, 0.8442, 0.9792], ["O", "4c", 0.0965, 0.0921, 0.7115], ["O", "4c", 0.0962, 0.3439, 0.2123], ["O", "4c", 0.1237, 0.3587, 0.7713], ["O", "4c", 0.1267, 0.0831, 0.2828], ["O", "4c", 0.1263, 0.8492, 0.4712], ["O", "4c", 0.1269, 0.5836, 0.974], ["O", "4c", 0.1284, 0.3151, 0.5094], ["O", "4c", 0.1344, 0.1244, 0.0101], ["O", "4c", 0.1348, 0.6225, 0.2612], ["O", "4c", 0.1353, 0.8141, 0.7584]], "relaxed_in": "r²SCAN", "starting_structure": "a guess, made by putting other elements into another crystal's structure, and relaxing or resizing it with learned potentials", "slab": {"atoms": 120, "thickness_A": 23.7, "surface_cell": {"a": 9.63, "b": 9.63, "gamma": 109.4}}}, "values": {"mean_surface_energy_J_per_m2": 0.97, "ionisation_energy_eV": [4.12, 4.74], "electron_affinity_eV": [0.56, 1.18], "ionisation_energy_hse06_eV": [4.76, 5.4], "electron_affinity_hse06_eV": [0.15, 0.79], "empty_surface_states_below_conduction_bottom_eV": 0.29, "mean_tensile_surface_stress_averaged_over_directions_N_per_m": 0.3, "outer_atoms_move_out_from_slab_middle_A": [{"La": -0.15, "O": -0.24}, {"O": -0.12, "La": -0.11}]}, "ground_state": {"method": "r²SCAN", "program": "dft", "energy_above_hull_meV_per_atom": 26, "magnetic_order": "none"}, "notes_on_the_results": {"notes": ["The lowest of the face's empty states lies only 0.85 eV under the lower of the two vacuum levels. If it's on that side, it may reach well outside the face.", "Another cut of this face gives 0.98 J/m², as the mean of its two sides."]}, "run_times": {"this_property": ["The learned potential PET-OMat, first guess at the structure, which DFT may not use (40 atoms): 11 s on 4 vCPUs (AMD EPYC).", "The learned potential PET-OMat, screening and relaxations of candidate slabs, 4 runs: from 62 s (at most 128 atoms, 1 face) to 6.1 min (at most 128 atoms, 12 faces) on 16 vCPUs, summing to 13 min.", "r²SCAN single point, 23 runs: from 23 s (40 atoms, 36 k-points) to 5.3 min (240 atoms, 4 k-points, cell with vacuum) on 16 vCPUs (AMD EPYC), summing to 39 min.", "r²SCAN relaxation in a fixed cell, 10 runs (4 k-points, cell with vacuum): from 44 s (80 atoms, 5 steps) to 8.1 min (240 atoms, 6 steps) on 16 vCPUs (AMD EPYC), summing to 22 min.", "r²SCAN single point with band energies, 6 runs: from 14 s (40 atoms, 16 k-points, bands at 1 k-point) to 14 min (240 atoms, 4 k-points, bands at 14 k-points, cell with vacuum) on 16 vCPUs (AMD EPYC), summing to 32 min.", "r²SCAN single point with band energies (40 atoms, 2×2×2 k-mesh, bands at 1 k-point): 24 s on 4 vCPUs (AMD EPYC).", "HSE06 single point (40 atoms, 2×2×2 k-mesh): 33 s on 32 vCPUs (AMD EPYC).", "HSE06 single point, 5 runs (cell with vacuum): from 2.6 min to 3.2 min (both of those: 80 atoms, 4 k-points) on 16 vCPUs (AMD EPYC), summing to 14 min.", "Together these used 33 vCPU-hours.", "These runs were for 5 cuts of its faces together."]}}